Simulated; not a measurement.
{"formula": "CaIr4Ge2", "space_group": "P4_2/mnm", "property": "Mössbauer parameters", "of": {"nucleus": "193Ir"}, "method": {"name": "r²SCAN", "program": "dft", "known_error": "These runs use's own PAW data, which differ from the ground state's."}, "notes": ["Spin–orbit coupling is left out, which can move the gradients at and beside Ir. In our tests it moved some heavy elements' by next to nothing, and Bi's in Bi₂Se₃ by over half."], "values": {"sites": {"Ir": {"isomer_shift_mm_per_s": -0.4, "quadrupole_splitting_mm_per_s": -2.14, "Vzz_1e21_V_per_m2": -13.9, "asymmetry": 0.03, "Vzz_axis": "at right angles to c (towards a neighbouring Ir)"}}}, "structure": {"cell": {"a": 7.704, "c": 3.898}, "sites": [["Ca", "2a", 0, 0, 0], ["Ir", "8i", 0.1559, 0.5769, 0], ["Ge", "4f", 0.2742, 0.2742, 0]], "relaxed_in": "r²SCAN", "starting_structure": "a calculated one from the Alexandria database"}, "ground_state": {"method": "r²SCAN", "program": "dft", "energy_above_hull_meV_per_atom": 43, "magnetic_order": "none"}, "notes_on_the_results": {"notes": ["The parameters are for atoms at rest. Velocities are for the γ ray of 73 keV. The splitting has the sign of eQVzz, for the ground level's tabulated quadrupole moment Q of +751 mb (Stone, IAEA, INDC(NDS)-0833, 2021).", "By Löwdin's projections in the DFT code, Ir's d orbitals hold 8.01 electrons, and dxy + dx²−y² − (dxz + dyz)/2 − dz² is −0.01, with z along the axis of Vzz. These counts move charge from anions to cations, so they compare only between sites with like neighbours, and to about 0.03 electron. A positive imbalance makes Vzz more positive, but uneven p orbitals, which aren't counted, often outweigh it.", "The isomer shift is against Ir metal, from the density at the nucleus by a straight line that is fitted to the measured shifts of 7 sites. So few sites make the known error itself unsure, and five of them are complex ions, which we calculated in salts of our own choice."]}, "run_times": {"this_property": ["r²SCAN single point with electric field gradients (14 atoms, 784 k-points): 53 s on 4 vCPUs (Intel Xeon).", "r²SCAN single point with electric field gradients on a coarser k-mesh as a check (14 atoms, 400 k-points): 28 s on 4 vCPUs (Intel Xeon).", "r²SCAN single point (14 atoms, 400 k-points): 57 s on 4 vCPUs (Intel Xeon).", "Together these used 9.2 vCPU-minutes."]}}